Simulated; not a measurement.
{"series": "A free film of a compound in the phase polar orthorhombic (Pca2₁) with (011) faces, 8 layers of cations thick, at its crystal's own lattice, with 1 × (O replaced by 2 F) on each face of the cell", "what_changes": "the compound", "about": "These values are gathered from the members' own records, and the series may have further members that aren't given here. A pair of members is compared in the methods that have both. The methods disagree on it if two put it in opposite orders, each by more than any stated margin, and it's otherwise too close to tell if one is within that margin. Signs are counted likewise. A percentage is null where the mean size is within the margin. Agreement between methods doesn't show that they're right.", "quantities": [{"quantity": "the film's energy over the compound's usual crystal, against free HF and H2O at 0 K, in meV per cation", "methods_and_checks": ["Single points, in VASP unless another code is named, on r²SCAN+rVV10 structures that the learned potential PET-MAD searched, at 0 K with static nuclei. One-shot HSE06 is HSE06's energy and levels on r²SCAN+rVV10's orbitals, without self-consistency. It hasn't been checked against measurements. A search with twice the effort, from another seed, found a lower form, by over 0.02 J/m², in 3 of 34 films with an ending or moved ions that keep their phase. The largest gain was 0.09 J/m², or 8% of their mean surface energy. The records give the forms so found, but a film with no such start may have missed as much."], "members": [{"member": "HfO2", "note": "A film that we count as having left this phase is 0.05 J/m² lower in r²SCAN+rVV10. Its faces have over 11 μC/cm² of uncancelled charge. The bare film that its change counts from is only metastable, 0.36 J/m² over one that has left the phase, in r²SCAN+rVV10.", "r²SCAN+rVV10": 281.6, "r²SCAN": 225.7, "PBEsol": 218.2, "LDA": 246.8, "one-shot HSE06": 208.6}, {"member": "ZrO2", "note": "A film that we count as having left this phase is 0.09 J/m² lower in r²SCAN+rVV10. Its faces have over 11 μC/cm² of uncancelled charge. The bare film that its change counts from is only metastable, 0.37 J/m² over one that has left the phase, in r²SCAN+rVV10.", "r²SCAN+rVV10": 241.3, "r²SCAN": 190.1, "PBEsol": 188.7, "LDA": 215.2, "one-shot HSE06": 180.5}, {"member": "Hf0.5Zr0.5O2", "note": "A film that we count as having left this phase is 0.07 J/m² lower in r²SCAN+rVV10. Its faces have over 11 μC/cm² of uncancelled charge. The bare film that its change counts from is only metastable, 0.35 J/m² over one that has left the phase, in r²SCAN+rVV10.", "r²SCAN+rVV10": 261.0, "r²SCAN": 208.3, "PBEsol": 205.2, "LDA": 231.1, "one-shot HSE06": 195.3}], "agreement": {"margin": 3.0, "all methods": {"on_each_member's_sign": {"agree": 3, "disagree": 0}, "on_each_pair's_order": {"agree": 3, "disagree": 0}}, "r²SCAN against r²SCAN+rVV10": {"on_each_member's_sign": {"agree": 3, "disagree": 0}, "on_each_pair's_order": {"agree": 3, "disagree": 0}, "mean_difference": -53.3, "mean_absolute_difference_as_percent_of_the_mean_size": 20.4, "mean_absolute_difference_in_changes_between_members_as_percent_of_their_mean_size": 11.7}, "PBEsol against r²SCAN+rVV10": {"on_each_member's_sign": {"agree": 3, "disagree": 0}, "on_each_pair's_order": {"agree": 3, "disagree": 0}, "mean_difference": -57.3, "mean_absolute_difference_as_percent_of_the_mean_size": 21.9, "mean_absolute_difference_in_changes_between_members_as_percent_of_their_mean_size": 26.8}, "LDA against r²SCAN+rVV10": {"on_each_member's_sign": {"agree": 3, "disagree": 0}, "on_each_pair's_order": {"agree": 3, "disagree": 0}, "mean_difference": -30.3, "mean_absolute_difference_as_percent_of_the_mean_size": 11.6, "mean_absolute_difference_in_changes_between_members_as_percent_of_their_mean_size": 21.6}, "one-shot HSE06 against r²SCAN+rVV10": {"on_each_member's_sign": {"agree": 3, "disagree": 0}, "on_each_pair's_order": {"agree": 3, "disagree": 0}, "mean_difference": -66.5, "mean_absolute_difference_as_percent_of_the_mean_size": 25.4, "mean_absolute_difference_in_changes_between_members_as_percent_of_their_mean_size": 30.3}}}, {"quantity": "the film's gap, in eV", "methods_and_checks": ["Single points, in VASP unless another code is named, on r²SCAN+rVV10 structures that the learned potential PET-MAD searched, at 0 K with static nuclei. One-shot HSE06 is HSE06's energy and levels on r²SCAN+rVV10's orbitals, without self-consistency. The crystals' ionisation energies in HSE06, one-shot or self-consistent, against 9 from photoemission on oxides and GaN: 7% off on average (our mark is 10%), and 3 are too large in size; the changes between them are 71% off (mark 50%), and 24 of 27 go the right way. This missed our marks. A search with twice the effort, from another seed, found a lower form, by over 0.02 J/m², in 3 of 34 films with an ending or moved ions that keep their phase. The largest gain was 0.09 J/m², or 8% of their mean surface energy. The records give the forms so found, but a film with no such start may have missed as much. One-shot gaps are wider than self-consistent ones by 10% in TiO2, 32% in CeO2, and within 5% of them in our other compounds that had both."], "members": [{"member": "HfO2", "note": "A film that we count as having left this phase is 0.05 J/m² lower in r²SCAN+rVV10. Its faces have over 11 μC/cm² of uncancelled charge. The bare film that its change counts from is only metastable, 0.36 J/m² over one that has left the phase, in r²SCAN+rVV10.", "r²SCAN+rVV10": 3.88, "one-shot HSE06": 5.11}, {"member": "ZrO2", "note": "A film that we count as having left this phase is 0.09 J/m² lower in r²SCAN+rVV10. Its faces have over 11 μC/cm² of uncancelled charge. The bare film that its change counts from is only metastable, 0.37 J/m² over one that has left the phase, in r²SCAN+rVV10.", "r²SCAN+rVV10": 3.47, "one-shot HSE06": 4.7}, {"member": "Hf0.5Zr0.5O2", "note": "A film that we count as having left this phase is 0.07 J/m² lower in r²SCAN+rVV10. Its faces have over 11 μC/cm² of uncancelled charge. The bare film that its change counts from is only metastable, 0.35 J/m² over one that has left the phase, in r²SCAN+rVV10.", "r²SCAN+rVV10": 3.46, "one-shot HSE06": 4.71}], "agreement": {"margin": 0.05, "one-shot HSE06 against r²SCAN+rVV10": {"on_each_member's_sign": {"agree": 3, "disagree": 0}, "on_each_pair's_order": {"agree": 2, "disagree": 0, "too_close_to_tell": 1}, "mean_difference": 1.24, "mean_absolute_difference_as_percent_of_the_mean_size": 34.3, "mean_absolute_difference_in_changes_between_members_as_percent_of_their_mean_size": 4.8}}}, {"quantity": "the energy of the change from the bare film, against free HF and H2O at 0 K, in eV for each (O replaced by 2 F)", "methods_and_checks": ["Single points, in VASP unless another code is named, on r²SCAN+rVV10 structures that the learned potential PET-MAD searched, at 0 K with static nuclei. One-shot HSE06 is HSE06's energy and levels on r²SCAN+rVV10's orbitals, without self-consistency. It hasn't been checked against measurements. A search with twice the effort, from another seed, found a lower form, by over 0.02 J/m², in 3 of 34 films with an ending or moved ions that keep their phase. The largest gain was 0.09 J/m², or 8% of their mean surface energy. The records give the forms so found, but a film with no such start may have missed as much."], "members": [{"member": "HfO2", "note": "A film that we count as having left this phase is 0.05 J/m² lower in r²SCAN+rVV10. Its faces have over 11 μC/cm² of uncancelled charge. The bare film that its change counts from is only metastable, 0.36 J/m² over one that has left the phase, in r²SCAN+rVV10.", "r²SCAN+rVV10": -3.103, "r²SCAN": -3.064, "PBEsol": -2.798, "LDA": -3.003, "one-shot HSE06": -2.918}, {"member": "ZrO2", "note": "A film that we count as having left this phase is 0.09 J/m² lower in r²SCAN+rVV10. Its faces have over 11 μC/cm² of uncancelled charge. The bare film that its change counts from is only metastable, 0.37 J/m² over one that has left the phase, in r²SCAN+rVV10.", "r²SCAN+rVV10": -2.922, "r²SCAN": -2.87, "PBEsol": -2.624, "LDA": -2.854, "one-shot HSE06": -2.756}, {"member": "Hf0.5Zr0.5O2", "note": "A film that we count as having left this phase is 0.07 J/m² lower in r²SCAN+rVV10. Its faces have over 11 μC/cm² of uncancelled charge. The bare film that its change counts from is only metastable, 0.35 J/m² over one that has left the phase, in r²SCAN+rVV10.", "r²SCAN+rVV10": -2.982, "r²SCAN": -2.929, "PBEsol": -2.665, "LDA": -2.891, "one-shot HSE06": -2.792}], "agreement": {"margin": 0.03, "all methods": {"on_each_member's_sign": {"agree": 3, "disagree": 0}, "on_each_pair's_order": {"agree": 3, "disagree": 0}}, "r²SCAN against r²SCAN+rVV10": {"on_each_member's_sign": {"agree": 3, "disagree": 0}, "on_each_pair's_order": {"agree": 3, "disagree": 0}, "mean_difference": 0.048, "mean_absolute_difference_as_percent_of_the_mean_size": 1.6, "mean_absolute_difference_in_changes_between_members_as_percent_of_their_mean_size": 7.7}, "PBEsol against r²SCAN+rVV10": {"on_each_member's_sign": {"agree": 3, "disagree": 0}, "on_each_pair's_order": {"agree": 3, "disagree": 0}, "mean_difference": 0.307, "mean_absolute_difference_as_percent_of_the_mean_size": 10.2, "mean_absolute_difference_in_changes_between_members_as_percent_of_their_mean_size": 10.5}, "LDA against r²SCAN+rVV10": {"on_each_member's_sign": {"agree": 3, "disagree": 0}, "on_each_pair's_order": {"agree": 3, "disagree": 0}, "mean_difference": 0.0863, "mean_absolute_difference_as_percent_of_the_mean_size": 2.9, "mean_absolute_difference_in_changes_between_members_as_percent_of_their_mean_size": 17.7}, "one-shot HSE06 against r²SCAN+rVV10": {"on_each_member's_sign": {"agree": 3, "disagree": 0}, "on_each_pair's_order": {"agree": 3, "disagree": 0}, "mean_difference": 0.18, "mean_absolute_difference_as_percent_of_the_mean_size": 6.0, "mean_absolute_difference_in_changes_between_members_as_percent_of_their_mean_size": 13.3}}}, {"quantity": "the vacuum's level beside the polarisation's negative face, over that beside its positive one, in eV", "methods_and_checks": ["Single points, in VASP unless another code is named, on r²SCAN+rVV10 structures that the learned potential PET-MAD searched, at 0 K with static nuclei. One-shot HSE06 is HSE06's energy and levels on r²SCAN+rVV10's orbitals, without self-consistency. It hasn't been checked against measurements. A search with twice the effort, from another seed, found a lower form, by over 0.02 J/m², in 3 of 34 films with an ending or moved ions that keep their phase. The largest gain was 0.09 J/m², or 8% of their mean surface energy. The records give the forms so found, but a film with no such start may have missed as much."], "members": [{"member": "HfO2", "note": "A film that we count as having left this phase is 0.05 J/m² lower in r²SCAN+rVV10. Its faces have over 11 μC/cm² of uncancelled charge. The bare film that its change counts from is only metastable, 0.36 J/m² over one that has left the phase, in r²SCAN+rVV10.", "r²SCAN+rVV10": 1.32, "r²SCAN": 1.32, "PBEsol": 1.18, "LDA": 1.17}, {"member": "ZrO2", "note": "A film that we count as having left this phase is 0.09 J/m² lower in r²SCAN+rVV10. Its faces have over 11 μC/cm² of uncancelled charge. The bare film that its change counts from is only metastable, 0.37 J/m² over one that has left the phase, in r²SCAN+rVV10.", "r²SCAN+rVV10": 1.4, "r²SCAN": 1.4, "PBEsol": 1.26, "LDA": 1.27}, {"member": "Hf0.5Zr0.5O2", "note": "A film that we count as having left this phase is 0.07 J/m² lower in r²SCAN+rVV10. Its faces have over 11 μC/cm² of uncancelled charge. The bare film that its change counts from is only metastable, 0.35 J/m² over one that has left the phase, in r²SCAN+rVV10.", "r²SCAN+rVV10": 1.51, "r²SCAN": 1.51, "PBEsol": 1.34, "LDA": 1.35}], "agreement": {"margin": 0.05, "all methods": {"on_each_member's_sign": {"agree": 3, "disagree": 0}, "on_each_pair's_order": {"agree": 3, "disagree": 0}}, "r²SCAN against r²SCAN+rVV10": {"on_each_member's_sign": {"agree": 3, "disagree": 0}, "on_each_pair's_order": {"agree": 3, "disagree": 0}, "mean_difference": 0.0, "mean_absolute_difference_as_percent_of_the_mean_size": 0.0, "mean_absolute_difference_in_changes_between_members_as_percent_of_their_mean_size": 0.0}, "PBEsol against r²SCAN+rVV10": {"on_each_member's_sign": {"agree": 3, "disagree": 0}, "on_each_pair's_order": {"agree": 3, "disagree": 0}, "mean_difference": -0.15, "mean_absolute_difference_as_percent_of_the_mean_size": 10.6, "mean_absolute_difference_in_changes_between_members_as_percent_of_their_mean_size": 15.8}, "LDA against r²SCAN+rVV10": {"on_each_member's_sign": {"agree": 3, "disagree": 0}, "on_each_pair's_order": {"agree": 3, "disagree": 0}, "mean_difference": -0.147, "mean_absolute_difference_as_percent_of_the_mean_size": 10.4, "mean_absolute_difference_in_changes_between_members_as_percent_of_their_mean_size": 15.8}}}, {"quantity": "the polar shift in the film's middle, as a percentage of the crystal's", "methods_and_checks": ["Single points, in VASP unless another code is named, on r²SCAN+rVV10 structures that the learned potential PET-MAD searched, at 0 K with static nuclei. One-shot HSE06 is HSE06's energy and levels on r²SCAN+rVV10's orbitals, without self-consistency. It hasn't been checked against measurements. A search with twice the effort, from another seed, found a lower form, by over 0.02 J/m², in 3 of 34 films with an ending or moved ions that keep their phase. The largest gain was 0.09 J/m², or 8% of their mean surface energy. The records give the forms so found, but a film with no such start may have missed as much."], "members": [{"member": "HfO2", "note": "A film that we count as having left this phase is 0.05 J/m² lower in r²SCAN+rVV10. Its faces have over 11 μC/cm² of uncancelled charge. The bare film that its change counts from is only metastable, 0.36 J/m² over one that has left the phase, in r²SCAN+rVV10.", "r²SCAN+rVV10": 43.0}, {"member": "ZrO2", "note": "A film that we count as having left this phase is 0.09 J/m² lower in r²SCAN+rVV10. Its faces have over 11 μC/cm² of uncancelled charge. The bare film that its change counts from is only metastable, 0.37 J/m² over one that has left the phase, in r²SCAN+rVV10.", "r²SCAN+rVV10": 63.0}, {"member": "Hf0.5Zr0.5O2", "note": "A film that we count as having left this phase is 0.07 J/m² lower in r²SCAN+rVV10. Its faces have over 11 μC/cm² of uncancelled charge. The bare film that its change counts from is only metastable, 0.35 J/m² over one that has left the phase, in r²SCAN+rVV10.", "r²SCAN+rVV10": 64.0}]}]}